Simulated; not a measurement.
{"formula": "Ba2Pd3AuSb4", "space_group": "P-4m2", "property": "relaxed structure and formation energy", "method": {"name": "r²SCAN+rVV10", "program": "dft"}, "notes": ["A learned potential took the relaxation's first steps, and DFT finished it. No distortion of lower symmetry was looked for, except any that an order of spins or orbitals brings, so the crystal may be unstable against one.", "The values with spin–orbit coupling rest on a further run, with no atom moved. All the others leave it out.", "The hull is built from a list of measured and predicted phases of these elements, in the same method. Most of those were relaxed by a learned potential and then loosely by DFT, which in a few left the potential's cell as it was.", "In our tests the cohesive energies of 22 transition metals missed by 0.4 eV per atom on average, and a compound carries its elements' errors in proportion.", "The states at the Fermi level are averaged over about 0.1 eV.", "A label such as Pd1 counts that element's sites, in the structure's order.", "The formation energy is relative to bcc Ba, fcc Pd (ferromagnetic in r²SCAN+rVV10, unlike the real metal; the moments lower that metal by about 10 meV per Pd atom), fcc Au and rhombohedral Sb.", "Our list of phases has no other structure of this formula, so none was compared."], "values": {"formation_energy_eV_per_atom": -0.832, "energy_above_hull_meV_per_atom": 10, "cohesive_energy_eV_per_atom": 4.11, "band_gap_eV": 0.0, "states_at_fermi_level_per_eV_per_atom": 0.47, "unenhanced_sommerfeld_coefficient_mJ_per_K2_per_mol_of_atoms": 1.1, "density_g_per_cm3": 8.63, "volume_Å3_per_atom": 24.58, "magnetic_order": "none", "formation_energy_with_spin_orbit_eV_per_atom": -0.829, "band_gap_with_spin_orbit_eV": 0.0, "states_at_fermi_level_with_spin_orbit_per_eV_per_atom": 0.47, "dimensions_of_bonding": 3, "is_polar": false, "nearest_neighbours_Å": {"Pd–Sb": 2.69, "Au–Sb": 2.77, "Ba–Pd": 3.56}, "neighbours": {"Ba": "6 Pd (2 at 3.56 and 4 at 3.68 Å), 2 Au at 3.56 Å and 8 Sb (4 at 3.59 and 4 at 3.64 Å) [1 more Sb at 4.06 Å]", "Pd1": "4 Sb at 2.77 Å, 4 Au at 3.38 Å and 4 Ba at 3.56 Å", "Pd2": "5 Sb (1 at 2.69 and 4 at 2.71 Å) and 4 Ba at 3.68 Å", "Au": "4 Sb at 2.77 Å, 4 Pd at 3.38 Å and 4 Ba at 3.56 Å", "Sb1 and Sb2": "4 Pd at 2.71 Å, 4 Sb at 3.38 Å and 4 Ba at 3.64 Å", "Sb3": "3 Pd (1 at 2.69 and 2 at 2.77 Å), 2 Au at 2.77 Å and 4 Ba at 3.59 Å [1 more Ba at 4.06 Å]"}, "lowest_mixture_of_other_formulas": [{"formula": "BaPd2Sb2", "space_group": "P4/nmm", "share_of_atoms": 0.5, "formation_energy_eV_per_atom": -0.873, "structure_is_from": "the Materials Project"}, {"formula": "BaAuSb", "space_group": "P6_3/mmc", "share_of_atoms": 0.3, "formation_energy_eV_per_atom": -1.061, "structure_is_from": "the Materials Project"}, {"formula": "PdSb", "space_group": "P6_3/mmc", "share_of_atoms": 0.2, "formation_energy_eV_per_atom": -0.434, "structure_is_from": "the Materials Project"}], "energy_above_that_mixture_meV_per_atom": 10}, "structure": {"cell": {"a": 4.773, "c": 10.787}, "sites": [["Ba", "2g", 0, 0.5, 0.2452], ["Pd", "1a", 0, 0, 0], ["Pd", "2g", 0, 0.5, 0.6197], ["Au", "1b", 0.5, 0.5, 0], ["Sb", "1c", 0.5, 0.5, 0.5], ["Sb", "1d", 0, 0, 0.5], ["Sb", "2g", 0, 0.5, 0.869]], "relaxed_in": "r²SCAN+rVV10", "before_relaxation": {"source": "a calculated one from the Alexandria database", "space_group": "P-4m2", "cell": {"a": 4.847, "c": 10.861}, "sites": [["Ba", "2g", 0, 0.5, 0.2453], ["Pd", "1a", 0, 0, 0], ["Pd", "2g", 0, 0.5, 0.6196], ["Au", "1b", 0.5, 0.5, 0], ["Sb", "1c", 0.5, 0.5, 0.5], ["Sb", "1d", 0, 0, 0.5], ["Sb", "2g", 0, 0.5, 0.8695]]}}, "notes_on_the_results": {"notes": ["No lower state came from starting with parallel or opposed spins."], "on_the_method": {"known_error": "On compounds with a large volume per atom in our tests, it missed measured formation enthalpies by 0.06 eV per atom and volumes by 1.7% on average. Its competing phases and elements may have used any of our builds. Put on one zero, their energies agreed within 0.13 meV per atom in nine of ten, but about one magnetic run in fifty ended in another state."}}, "run_times": {"relaxation_and_ground_state": ["The learned potential PET-MAD, first guess at the structure, which DFT may not use (10 atoms): 13 s on 4 vCPUs (AMD EPYC).", "r²SCAN+rVV10 single point, 8 runs (10 atoms): from 15 s (128 k-points, light settings) to 32 s (384 k-points) on 4 vCPUs (AMD EPYC), summing to 3.1 min.", "r²SCAN+rVV10 single point, 3 runs (20 atoms, 64 k-points, spin-polarised, light settings): 21 to 28 s each on 16 vCPUs (AMD EPYC), summing to 70 s.", "r²SCAN+rVV10 relaxation, 2 runs (10 atoms): 13 s (144 k-points, 5 steps) and 16 s (384 k-points, 4 steps) on 16 vCPUs (AMD EPYC).", "r²SCAN+rVV10 single point with band energies (10 atoms, 192 k-points, bands at 93 k-points): 16 s on 16 vCPUs (AMD EPYC).", "r²SCAN+rVV10 single point with density of states (10 atoms, 72 k-points, 576-point k-mesh for the density of states): 16 s on 16 vCPUs (AMD EPYC).", "r²SCAN+rVV10+SOC single point with density of states (10 atoms, 72 k-points, 576-point k-mesh for the density of states): 48 s on 16 vCPUs (AMD EPYC).", "Together these used 61 vCPU-minutes."]}}